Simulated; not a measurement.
{"formula": "Li2AgBiBr6", "space_group": "C2", "property": "spin–orbit splittings at the band edges", "method": {"name": "r²SCAN with spin–orbit coupling", "program": "dft", "known_error": "In our tests on 11 semiconductors with no atom heavier than tellurium, r²SCAN's split-off energies were typically 5% under the measured ones (in Carrier and Wei, arXiv:cond-mat/0403409), while its gaps are usually too narrow, and its spin splittings have had only one test against measurement (Sakano et al., arXiv:1205.3005)."}, "notes": ["The bands, and so the gap, were made self-consistent with spin–orbit coupling, with no atom moved.", "Coordinates of k are in the reciprocal axes of the conventional cell.", "The remaining notes are on the crystal's structure and ground state.", "r²SCAN+rVV10 puts Cu's and Ag's filled d levels too high, so such a compound's gap is typically 1 to 2 eV too narrow, and can close.", "With spin–orbit coupling a gap in r²SCAN+rVV10 is usually too narrow, so it needn't be nearer the real one than the gap without."], "structure": {"cell": {"a": 6.888, "b": 12.019, "c": 6.92, "beta": 109.33}, "sites": [["Li", "2a", 0, 0, 0], ["Li", "2a", 0, 0.3399, 0], ["Ag", "2b", 0, 0.5075, 0.5], ["Bi", "2a", 0, 0.6687, 0], ["Br", "4c", 0.2327, 0.1661, 0.2413], ["Br", "4c", 0.2505, 0.4957, 0.2449], ["Br", "4c", 0.2462, 0.3416, 0.7618]], "relaxed_in": "r²SCAN+rVV10", "starting_structure": "a calculated one, made by putting other elements into a structure from the Materials Project or the Crystallography Open Database and relaxing it with the learned potential PET-OMat"}, "values": {"r²SCAN_gap_without_the_coupling_eV": 3.06, "r²SCAN_gap_with_the_coupling_eV": 2.22, "valence_top_at": "near k = (0.18, 0, 0.42)", "conduction_bottom_at": "near k = (0.32, 1, −0.38)", "valence_spin_splitting_meV": 35, "conduction_spin_splitting_meV": 110}, "ground_state": {"method": "r²SCAN+rVV10", "program": "dft", "energy_above_hull_meV_per_atom": 6, "magnetic_order": "none"}, "notes_on_the_results": {"notes": ["Without the coupling, the conduction edge at the zone-boundary point k = (0, 0, 0.5) has three levels within 823 meV. With it, the second pair of levels there lies 1.43 eV higher than the first, and the third 2.01 eV higher. The closest fit to one threefold level has a split-off energy of 1.60 eV. That doesn't count as a value, since levels so far apart may be unrelated, and fit by chance.", "Without the coupling, the valence edge isn't a threefold level that lies clear of the other bands, so it gets no split-off energy.", "Spins at the valence edge: the band's two branches lie 35 meV apart. The edge lies 0.165 Å⁻¹ from the zone-boundary point k = (0, 0, 0.5), where time reversal makes them meet, and 40 meV higher than the band there. That is more than the splitting, so the edge has been moved by something else, and no linear coefficient describes it. Close to that point the band's branches part by 2αk, with α of 0.24 eV Å roughly along [3 0 1], 0.15 along [0 1 0], and next to nothing at right angles to both, which doesn't count as the edge's.", "Spins at the conduction edge: the band's two branches lie 110 meV apart, with their spins along [3 0 −1]. The edge is a valley away from the k-points at which time reversal makes them meet, so it has no linear coefficient. Of such points the band comes nearest to the edge at the zone-boundary point k = (0, 0, 0.5), 67 meV higher, near which its branches part by 2αk, with α of 0.52 eV Å roughly along [1 0 1] and next to nothing across it."]}, "run_times": {"this_property": ["r²SCAN single point, 2 runs (10 atoms): 10 s (36 k-points) and 32 s (160 k-points) on 4 vCPUs (Intel Xeon).", "r²SCAN single point with band energies, 3 runs (10 atoms, 36 k-points): from 17 s (bands at 17 k-points) to 30 s (bands at 69 k-points) on 4 vCPUs (Intel Xeon), summing to 67 s.", "r²SCAN+SOC single point with band energies (10 atoms, 36 k-points, with a search for the band edges over many further k-points): 49 s on 16 vCPUs (Intel Xeon).", "Together these used 20 vCPU-minutes."]}}